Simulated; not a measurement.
{"formula": "Sc6Si2SeS3", "space_group": "C2/m", "property": "relaxed structure and formation energy", "method": {"name": "r²SCAN", "program": "dft", "known_error": "On compounds other than oxides and halides in our tests, it missed measured formation enthalpies by 0.06 eV per atom and volumes by 1.6% on average. Its competing phases and elements may have used any of our builds. Put on one zero, their energies agreed within 0.13 meV per atom in nine of ten, but about one magnetic run in fifty ended in another state."}, "notes": ["A learned potential took the relaxation's first steps, and DFT finished it. No distortion of lower symmetry was looked for, except any that an order of spins or orbitals brings, so the crystal may be unstable against one.", "The hull is built from a list of measured and predicted phases of these elements, in the same method. Most of those were relaxed by a learned potential and then loosely by DFT, which in a few left the potential's cell as it was.", "In our tests the cohesive energies of 22 transition metals missed by 0.4 eV per atom on average, and a compound carries its elements' errors in proportion.", "The states at the Fermi level are averaged over about 0.1 eV.", "A label such as Sc1 counts that element's sites, in the structure's order.", "The formation energy is relative to hcp Sc (ferromagnetic in r²SCAN, unlike the real metal; the moments lower that metal by about 40 meV per Sc atom), diamond Si, trigonal Se and orthorhombic S₈.", "Our list of phases has no other structure of this formula, so none was compared."], "values": {"formation_energy_eV_per_atom": -1.641, "energy_above_hull_meV_per_atom": 32, "cohesive_energy_eV_per_atom": 5.38, "band_gap_eV": 0.0, "states_at_fermi_level_per_eV_per_atom": 0.3, "unenhanced_sommerfeld_coefficient_mJ_per_K2_per_mol_of_atoms": 0.71, "density_g_per_cm3": 3.62, "volume_Å3_per_atom": 19.16, "magnetic_order": "none", "dimensions_of_bonding": 3, "is_polar": false, "nearest_neighbours_Å": {"Sc–Si": 2.61, "Sc–S": 2.62, "Sc–Se": 2.74}, "neighbours": {"Sc1": "3 Si at 2.67 Å and 3 S (1 at 2.67 and 2 at 2.70 Å)", "Sc2": "2 Si at 2.64 Å, 3 S (1 at 2.67 and 2 at 2.70 Å) and 1 Se at 2.74 Å", "Sc3": "1 Si at 2.61 Å, 3 S (2 at 2.62 and 1 at 2.71 Å), 2 Se at 2.74 Å and 9 Sc at 3.64 to 3.79 Å", "Si": "6 Sc (1 at 2.61, 2 at 2.64 and 3 at 2.67 Å) [octahedron]", "Se": "6 Sc at 2.74 Å [SeSc₆ octahedron, angles 87 to 93°]", "S1": "6 Sc (4 at 2.62 and 2 at 2.67 Å) [SSc₆ octahedron]", "S2": "6 Sc (1 at 2.67, 4 at 2.70 and 1 at 2.71 Å) [SSc₆ octahedron, angles 87 to 94°]"}, "shortest_distances_of_other_pairs_Å": {"Si–Si": 3.74}, "lowest_mixture_of_other_formulas": [{"formula": "Sc4SiS3", "space_group": "I4/mmm", "share_of_atoms": 0.444, "formation_energy_eV_per_atom": -1.817, "structure_is_by_analogy": true}, {"formula": "Sc2SeS", "space_group": "P6_3/mmc", "share_of_atoms": 0.333, "formation_energy_eV_per_atom": -2.017, "structure_is_by_analogy": true}, {"formula": "ScSi", "space_group": "Cmcm", "share_of_atoms": 0.222, "formation_energy_eV_per_atom": -0.87, "structure_is_from": "the Materials Project"}], "energy_above_that_mixture_meV_per_atom": 32}, "structure": {"cell": {"a": 16.511, "b": 3.763, "c": 7.61, "beta": 103.46}, "sites": [["Sc", "4i", 0.1662, 0, 0.585], ["Sc", "4i", 0.1704, 0, 0.0939], ["Sc", "4i", 0.4948, 0, 0.7364], ["Si", "4i", 0.3322, 0, 0.6635], ["Se", "2a", 0, 0, 0], ["S", "2c", 0, 0, 0.5], ["S", "4i", 0.3363, 0, 0.1627]], "relaxed_in": "r²SCAN", "before_relaxation": {"source": "a calculated one from the Alexandria database", "space_group": "C2/m", "cell": {"a": 16.507, "b": 3.764, "c": 7.623, "beta": 103.5}, "sites": [["Sc", "4i", 0.1656, 0, 0.5863], ["Sc", "4i", 0.1703, 0, 0.0937], ["Sc", "4i", 0.4954, 0, 0.7348], ["Si", "4i", 0.3319, 0, 0.6624], ["Se", "2a", 0, 0, 0], ["S", "2c", 0, 0, 0.5], ["S", "4i", 0.3362, 0, 0.1623]]}}, "notes_on_the_results": {"notes": ["Through its 3 S, Sc1 shares edges with 3 Sc, and corners with 9 Sc (Sc–S–Sc 87 to 180°). Through its 1 Se and 3 S, Sc2 shares edges with 5 Sc, and corners with 10 Sc (Sc–S/Se–Sc 87 to 180°). Through its 2 Se and 3 S, Sc3 shares edges with 8 Sc, and corners with 9 Sc (Sc–S/Se–Sc 87 to 180°). That count leaves out Si.", "No lower state came from starting with parallel or opposed spins."]}, "run_times": {"relaxation_and_ground_state": ["The learned potential PET-MAD, first guess at the structure, which DFT may not use (12 atoms): 14 s on 4 vCPUs (AMD EPYC).", "r²SCAN single point, 3 runs (12 atoms): from 14 s (36 k-points, spin-polarised) to 15 s (192 k-points, light settings) on 4 vCPUs (AMD EPYC), summing to 44 s.", "r²SCAN single point, 9 runs: from 9 s (12 atoms, 160 k-points, spin-polarised, light settings) to 33 s (24 atoms, 96 k-points, spin-polarised, light settings) on 16 vCPUs (AMD EPYC), summing to 3.2 min.", "r²SCAN relaxation (12 atoms, 200 k-points, 5 steps): 13 s on 16 vCPUs (AMD EPYC).", "r²SCAN single point with band energies (12 atoms, 225 k-points, bands at 282 k-points): 12 s on 16 vCPUs (AMD EPYC).", "Together these used 61 vCPU-minutes."]}}